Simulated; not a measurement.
{"formula": "RhAsO4", "space_group": "I4_1md", "property": "Seebeck coefficient against doping and temperature", "of": {"carriers": "electrons"}, "method": {"name": "Boltzmann equation at a constant relaxation time, on r²SCAN's bands with spin–orbit coupling", "program": "The DFT code and BoltzTraP2 26.3.1", "known_error": "In our tests on 18 doped crystals with gaps under 1 eV in r²SCAN, it missed 76 measured coefficients by 24 μV/K in the median, and nine in ten by under 100."}, "notes": ["BoltzTraP2 interpolated the bands from 117 k-points that symmetry leaves distinct, and misses further points near the edges by about 1 meV.", "The undoped values hang on the gap, and the coefficient above all on the assumption that electrons and holes have the same relaxation time.", "Each mass is that of one parabolic band with as many electrons and the same conductivity or Seebeck coefficient. Those are of the electrons alone, and count the undoped crystal's own among them.", "The values without an axis are for grains of all orientations side by side.", "While one sign of carrier conducts, the coefficient depends on how the relaxation time changes with energy, and not on its length. The second set of values has scattering in proportion to the density of states, which in doped crystals missed measurements by more, nearly always falling short, and sometimes had the wrong sign.", "The highest power factor is sought among the dopings of 10¹⁷ to 10²¹ per cm³ that give the coefficient the carriers' own sign, and leave the Fermi level within 0.5 eV of the gap.", "Doping only moves the Fermi level in the static crystal's bands, which is crude at 10²¹ per cm³. Phonon drag and polarons are left out, and whether the crystal can be so doped or so heated isn't calculated."], "caution": "Some of these results are doubtful; see the notes after them.", "structure": {"cell": {"a": 6.349, "c": 5.949}, "sites": [["Rh", "4a", 0, 0, 0], ["As", "4a", 0, 0, 0.4879], ["O", "8b", 0, 0.1876, 0.2619], ["O", "8b", 0, 0.1899, 0.7242]], "relaxed_in": "r²SCAN", "starting_structure": "a calculated one from the Materials Project"}, "values": {"net_doping_per_cm3": [1e+18, 1e+19, 1e+20, 1e+21], "seebeck_coefficient_microvolt_per_K": {"300 K": [-406, -261, -96, -22], "600 K": [-199, -218, -158, -44], "900 K": [-165, -168, -168, -66]}, "seebeck_coefficient_with_scattering_by_density_of_states_microvolt_per_K": {"300 K": [-396, -219, -68, -9], "600 K": [-254, -235, -122, -17], "900 K": [-187, -182, -143, -24]}, "seebeck_coefficient_by_axis_microvolt_per_K": {"a": {"300 K": [-412, -260, -94, -21], "600 K": [-214, -227, -156, -43], "900 K": [-175, -176, -169, -66]}, "c": {"300 K": [-363, -273, -106, -24], "600 K": [-112, -164, -170, -46], "900 K": [-118, -126, -164, -67]}}, "conductivity_over_relaxation_time_1e18_per_ohm_m_s": {"300 K": [0.051, 0.43, 4.2, 35], "600 K": [0.8, 0.98, 4.2, 35], "900 K": [3.1, 3.2, 5.3, 34]}, "conductivity_over_relaxation_time_by_axis_1e18_per_ohm_m_s": {"a": {"300 K": [0.067, 0.57, 5.5, 43], "600 K": [1.0, 1.3, 5.4, 43], "900 K": [3.9, 4.1, 6.7, 42]}, "c": {"300 K": [0.019, 0.16, 1.7, 19], "600 K": [0.37, 0.43, 1.8, 18], "900 K": [1.5, 1.6, 2.5, 18]}}, "undoped_seebeck_coefficient_microvolt_per_K": {"300 K": -289, "600 K": -195, "900 K": -165}, "undoped_seebeck_coefficient_with_scattering_by_density_of_states_microvolt_per_K": {"300 K": -463, "600 K": -256, "900 K": -187}, "undoped_seebeck_coefficient_by_axis_microvolt_per_K": {"a": {"300 K": -329, "600 K": -212, "900 K": -174}, "c": {"300 K": -64, "600 K": -104, "900 K": -117}}, "undoped_conductivity_over_relaxation_time_1e18_per_ohm_m_s": {"300 K": 0.022, "600 K": 0.78, "900 K": 3.1}, "undoped_conductivity_over_relaxation_time_by_axis_1e18_per_ohm_m_s": {"a": {"300 K": 0.028, "600 K": 0.99, "900 K": 3.9}, "c": {"300 K": 0.01, "600 K": 0.37, "900 K": 1.5}}, "undoped_carriers_of_each_sign_per_cm3": {"300 K": 4.2e+17, "600 K": 1.6e+19, "900 K": 6.9e+19}, "fermi_level_above_the_conduction_band_bottom_eV": {"300 K": [-0.07, -0.01, 0.1, 0.46], "600 K": [-0.05, -0.03, 0.08, 0.45], "900 K": [0.0, 0.01, 0.07, 0.44]}, "conductivity_mass_in_electron_masses": {"300 K": [0.65, 0.65, 0.67, 0.81], "600 K": [0.67, 0.67, 0.68, 0.82], "900 K": [0.7, 0.7, 0.71, 0.84]}, "seebeck_mass_in_electron_masses": {"300 K": [0.75, 0.75, 0.74, 0.73], "600 K": [0.74, 0.73, 0.73, 0.73], "900 K": [0.73, 0.73, 0.73, 0.75]}, "highest_power_factor_over_relaxation_time_1e10_W_per_m_K2_s": {"300 K": 4.1, "600 K": 11, "900 K": 18}, "doping_at_that_power_factor_per_cm3": {"300 K": 5e+19, "600 K": 1e+20, "900 K": 3e+20}, "seebeck_coefficient_at_that_power_factor_microvolt_per_K": {"300 K": -136, "600 K": -136, "900 K": -123}, "gap_of_these_bands_eV": 0.26}, "ground_state": {"method": "r²SCAN", "program": "dft", "energy_above_hull_meV_per_atom": 0, "magnetic_order": "none"}, "notes_on_the_results": {"notes": ["The undoped crystal's own electrons and holes change the coefficient by 10 μV/K or more up to 10¹⁸ per cm³ at 300 K, up to 10¹⁹ at 600 K and up to 10²⁰ at 900 K, and the second set's often at heavier doping and lower temperature too. Those values hang on the gap, and on giving electrons and holes the same relaxation time. r²SCAN usually makes a gap too narrow. HSE06 gives these bands a gap of 1.50 eV.", "The bands have a gap of 0.26 eV, against a gap of 0.25 eV without spin–orbit coupling.", "Within 0.3 eV of their bottom, the conduction bands have minima at Γ (one valley).", "The remaining notes are on the crystal's structure and ground state.", "In r²SCAN, a gap as narrow as this crystal's is often half the real one, or less."]}, "run_times": {"this_property": ["r²SCAN+SOC single point with band energies, 3 runs (12 atoms, 192 k-points): from 13 s (bands at 20 k-points) to 24 s (bands at 97 k-points) on 16 vCPUs (AMD EPYC), summing to 52 s.", "BoltzTraP2, band interpolation and Boltzmann transport (12 atoms, 12 bands, 117 irreducible k-points): 9 s on 4 vCPUs (AMD EPYC).", "BoltzTraP2, band interpolation and search for valleys (12 atoms, 12 bands, 117 irreducible k-points): 3 s on 4 vCPUs (AMD EPYC).", "Together these used 15 vCPU-minutes."]}}